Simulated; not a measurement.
{"formula": "BaMnO3", "space_group": "P6_3/mmc", "property": "the electronic and static permittivities, Born charges and optical vibrations at Γ", "method": {"name": "the dielectric response, starting from the crystal as relaxed in r²SCAN+U (U = 1.7 eV on Mn)", "program": "our DFT code", "run_in": "r²SCAN+U, with HSE06's ε∞", "by_quantity": ["birefringence: HSE06, on the structure from r²SCAN+U, of the electrons alone, at long wavelengths; in size", "electronic permittivity: HSE06, on the structure from r²SCAN+U", "refractive index: HSE06, on the structure from r²SCAN+U, of the electrons alone, at long wavelengths"], "in_general": "Perturbation theory gives the electronic permittivity and, except in most magnets, the Born charges. Where it can't take the ground state's functional, another stands in. Harmonic vibrations give the ions' part. Against measurements, r²SCAN's electronic permittivity was typically 5% off (HSE06's 2%), at worst 31% high or 66% low, and the top frequency 3%. Across 120 crystals, r²SCAN's static permittivity was typically 4% off below 20, and 21% above. Our DFT code gives the electrons' response and force constants. A repeat uses VASP. Our own scripts take slopes where runs give only forces or Berry phases, impose symmetry and sum rules, find the modes, and apply Gonze and Lee's formulas."}, "caution": "Some of these results are doubtful; see the notes after them.", "values": {"electronic_permittivity": "4.54 (in HSE06, on the structure from r²SCAN+U)", "static_permittivity": null, "refractive_index": "2.132 (in HSE06, on the structure from r²SCAN+U)", "birefringence": "0.494 (in HSE06, on the structure from r²SCAN+U)", "lowest_optical_vibration_at_Γ_in_cm⁻¹": "20 (in r²SCAN+U)", "highest_vibration_at_Γ_without_the_longitudinal_shift_in_cm⁻¹": "667 (in r²SCAN+U)", "highest_vibration_at_Γ_with_the_longitudinal_shift_in_cm⁻¹": 690}, "structure": {"cell": {"a": 5.715, "c": 4.842}, "sites": [["Ba", "2c", "1/3", "2/3", 0.25], ["Mn", "2a", 0, 0, 0], ["O", "6h", 0.8517, 0.7034, 0.25]], "relaxed_in": "r²SCAN+U (U = 1.7 eV on Mn)", "starting_structure": "a calculated one from the Materials Project"}, "notes_on_the_results": {"notes": ["Our DFT code calculated the vibrations at Γ and the Born charges in r²SCAN+U, from the forces and the Berry phases with atoms moved, for the relaxed crystal, in its magnetic order and averaged over that order's domains. Perturbation theory here doesn't take that functional with spin, so the electronic permittivity is HSE06's, on the same structure. The field's k-mesh was a little too coarse. So the response is corrected by half of the change that PBEsol+U shows from that mesh to a converged one, since HSE06's electronic permittivity changed by about that share in our tests. Uncorrected, its mean is 4.52. In our tests HSE06's electronic permittivity was 5% below the measured one in MnO, and 7 to 25% below PBEsol+U's in four oxides.", "Electronic permittivity ε∞, with the ions held: 3.82 in the plane of a and b and 5.99 along c, with a mean of 4.54. Well below the gap and above the vibrations, the mean gives a refractive index of 2.132, and the birefringence is 0.494, with the higher index for a field along c.", "Born charges in e, as means over directions: Ba +2.99 (principal values +2.62, +3.17 and +3.17), Mn +3.37 (principal values +1.93, +1.93 and +6.26), O −2.12 (principal values −2.96, −2.14 and −1.26).", "The static permittivity is too unsure to count as a result. A polar vibration, at 20 cm⁻¹, is too near zero to tell whether the crystal would distort, since for such a vibration a real frequency under 23 cm⁻¹ can't be told from an imaginary one. As calculated, the static permittivity would be 12.4 in the plane of a and b and 261 along c, with a mean of 95.5. The polar vibrations' mean frequency, weighted by what each adds and taken over inverse squares, is only roughly 21 cm⁻¹.", "Optical vibrations at Γ, without the longitudinal shift, run from 20 to 667 cm⁻¹, and number 27. The lowest one's kinetic energy is 43% Ba, 29% Mn and 28% O, and the highest one's 100% O. With the field that a long polar wave brings, the highest frequency in any direction is 690 cm⁻¹, and that vibration's kinetic energy is 67% O and 32% Mn.", "For comparison, the crystal was relaxed again and calculated wholly in PBEsol, with a U of 3.9 eV on Mn. Its volume there is 2.1% smaller. That gives a mean electronic permittivity of 5.20 and no firm static one, with the lowest vibration at 30i cm⁻¹."], "on_the_method": {"caveats": ["The static permittivity is too unsure to count as a result. A polar vibration, at 20 cm⁻¹, is too near zero to tell whether the crystal would distort, since for such a vibration a real frequency under 23 cm⁻¹ can't be told from an imaginary one.", "Our DFT code calculated the vibrations at Γ and the Born charges in r²SCAN+U, from the forces and the Berry phases with atoms moved, for the relaxed crystal, in its magnetic order and averaged over that order's domains. Perturbation theory here doesn't take that functional with spin, so the electronic permittivity is HSE06's, on the same structure. The field's k-mesh was a little too coarse. So the response is corrected by half of the change that PBEsol+U shows from that mesh to a converged one, since HSE06's electronic permittivity changed by about that share in our tests. Uncorrected, its mean is 4.52. In our tests HSE06's electronic permittivity was 5% below the measured one in MnO, and 7 to 25% below PBEsol+U's in four oxides."]}}, "run_times": {"this_calculation": ["Our DFT code, r²SCAN+U finite-difference Γ-point phonons with their ground state (20 atoms, 60 k-points, spin-polarised): 12 min on 16 vCPUs (AMD EPYC).", "Our DFT code, r²SCAN+U single point with Berry-phase polarisation, 19 runs (20 atoms, 90 k-points, spin-polarised): 60 s to 5.0 min each on 16 vCPUs, summing to 31 min.", "Our DFT code, HSE06 single point (20 atoms, 18 k-points, spin-polarised): 23 s on 16 vCPUs (AMD EPYC).", "Our DFT code, HSE06 DFPT permittivity and Born charges with their ground state (20 atoms, 18 k-points, spin-polarised): 28 min on 32 vCPUs (AMD EPYC).", "Our DFT code, PBEsol+U single point, 2 runs (20 atoms, spin-polarised): 14 s (36 k-points) and 22 s (144 k-points) on 4 vCPUs (AMD EPYC).", "Our DFT code, PBEsol+U single point with band energies, 4 runs (20 atoms, 144 k-points, spin-polarised): from 22 s (bands at 4 k-points) to 40 s (bands at 72 k-points) on 16 vCPUs, summing to 1.9 min.", "Our DFT code, PBEsol+U DFPT permittivity and Born charges with their ground state, 2 runs (20 atoms, spin-polarised): 57 s (18 k-points) and 3.2 min (60 k-points, 240-point k-mesh for the field's response in a reduced basis) on 16 vCPUs (AMD EPYC).", "Our DFT code, PBEsol+U relaxation, 2 runs (20 atoms, spin-polarised): 9 s (36 k-points, 6 steps) and 11 s (144 k-points, 2 steps) on 16 vCPUs (AMD EPYC).", "Our DFT code, PBEsol+U DFPT Γ-point phonons, permittivity and Born charges with their ground state (20 atoms, 72 k-points, 192-point k-mesh for the field's response in a reduced basis, spin-polarised): 30 min on 16 vCPUs (Intel Xeon).", "Together these used 36 vCPU-hours."]}}